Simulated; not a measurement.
{"formula": "Zr2Pd2Ag2InAl", "space_group": "P-4m2", "property": "relaxed structure and formation energy", "method": {"name": "r²SCAN", "program": "dft", "known_error": "On alloys and other crystals with few anions or none in our tests, it missed measured formation enthalpies by 0.05 eV per atom and volumes by 1.5% on average. Its competing phases and elements may have used any of our builds. Put on one zero, their energies agreed within 0.13 meV per atom in nine of ten, but about one magnetic run in fifty ended in another state."}, "notes": ["A learned potential took the relaxation's first steps, and DFT finished it. No distortion of lower symmetry was looked for, except any that an order of spins or orbitals brings, so the crystal may be unstable against one.", "The hull is built from a list of measured and predicted phases of these elements, in the same method. Most of those were relaxed by a learned potential and then loosely by DFT, which in a few left the potential's cell as it was.", "In our tests the cohesive energies of 22 transition metals missed by 0.4 eV per atom on average, and a compound carries its elements' errors in proportion.", "The states at the Fermi level are averaged over about 0.1 eV.", "A label such as Zr1 counts that element's sites, in the structure's order.", "Our list of phases has no other structure of this formula, so none was compared."], "structure": {"cell": {"a": 4.618, "c": 6.691}, "sites": [["Zr", "1a", 0, 0, 0], ["Zr", "1c", 0.5, 0.5, 0.5], ["Pd", "2g", 0, 0.5, 0.2681], ["Ag", "2g", 0, 0.5, 0.7396], ["In", "1b", 0.5, 0.5, 0], ["Al", "1d", 0, 0, 0.5]], "relaxed_in": "r²SCAN", "before_relaxation": {"source": "a calculated one from the Open Quantum Materials Database", "space_group": "P-4m2", "cell": {"a": 4.668, "c": 6.64}, "sites": [["Zr", "1a", 0, 0, 0], ["Zr", "1c", 0.5, 0.5, 0.5], ["Pd", "2g", 0, 0.5, 0.2684], ["Ag", "2g", 0, 0.5, 0.7389], ["In", "1b", 0.5, 0.5, 0], ["Al", "1d", 0, 0, 0.5]]}}, "values": {"formation_energy_eV_per_atom": -0.497, "energy_above_hull_meV_per_atom": 58, "cohesive_energy_eV_per_atom": 4.41, "band_gap_eV": 0.0, "states_at_fermi_level_per_eV_per_atom": 0.37, "unenhanced_sommerfeld_coefficient_mJ_per_K2_per_mol_of_atoms": 0.87, "density_g_per_cm3": 8.76, "volume_Å3_per_atom": 17.84, "magnetic_order": "none", "dimensions_of_bonding": 3, "is_polar": false, "nearest_neighbours_Å": {"Pd–Al": 2.78, "Zr–Pd": 2.78, "Zr–Ag": 2.81, "Ag–In": 2.89}, "neighbours": {"Zr1": "4 Ag at 2.89 Å, 4 Pd at 2.92 Å, 4 In at 3.27 Å and 2 Al at 3.35 Å", "Zr2": "4 Pd at 2.78 Å, 4 Ag at 2.81 Å, 4 Al at 3.27 Å and 2 In at 3.35 Å", "Pd": "4 Zr (2 at 2.78 and 2 at 2.92 Å), 2 Al at 2.78 Å, 2 In at 2.92 Å and 5 Ag (1 at 3.15 and 4 at 3.27 Å)", "Ag": "4 Zr (2 at 2.81 and 2 at 2.89 Å), 2 Al at 2.81 Å, 2 In at 2.89 Å and 5 Pd (1 at 3.15 and 4 at 3.27 Å)", "In": "4 Ag at 2.89 Å, 4 Pd at 2.92 Å and 6 Zr (4 at 3.27 and 2 at 3.35 Å)", "Al": "4 Pd at 2.78 Å, 4 Ag at 2.81 Å and 6 Zr (4 at 3.27 and 2 at 3.35 Å)"}, "lowest_mixture_of_other_formulas": [{"formula": "Zr3Pd3In2Al", "space_group": "Amm2", "share_of_atoms": 0.562, "formation_energy_eV_per_atom": -0.721, "structure_is_from": "OQMD"}, {"formula": "Ag", "share_of_atoms": 0.25}, {"formula": "ZrPdAl", "space_group": "P-62c", "share_of_atoms": 0.188, "formation_energy_eV_per_atom": -0.801, "structure_is_by_analogy": true}], "energy_above_that_mixture_meV_per_atom": 58}, "notes_on_the_results": {"notes": ["The formation energy is relative to ω-Zr (lower in r²SCAN than its usual form), fcc Pd (ferromagnetic in r²SCAN, unlike the real metal; the moments lower that metal by about 10 meV per Pd atom), fcc Ag, tetragonal In and fcc Al.", "No lower state came from starting with parallel or opposed spins."]}, "run_times": {"relaxation_and_ground_state": ["The learned potential PET-MAD, first guess at the structure, which DFT may not use (8 atoms): 15 s on 4 vCPUs (AMD EPYC).", "r²SCAN single point, 10 runs: from 9 s (8 atoms, 216 k-points, light settings) to 38 s (16 atoms, 128 k-points, spin-polarised, light settings) on 4 vCPUs (AMD EPYC), summing to 3.3 min.", "r²SCAN single point (16 atoms, 108 k-points, spin-polarised, light settings): 17 s on 16 vCPUs (AMD EPYC).", "r²SCAN relaxation (8 atoms, 256 k-points, 5 steps): 24 s on 4 vCPUs (AMD EPYC).", "r²SCAN relaxation (8 atoms, 640 k-points, 5 steps): 23 s on 16 vCPUs (Intel Xeon).", "r²SCAN single point with band energies (8 atoms, 294 k-points, bands at 157 k-points): 31 s on 4 vCPUs (AMD EPYC).", "Together these used 29 vCPU-minutes."]}}